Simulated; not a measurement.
{"formula": "CeCd2", "space_group": "P6/mmm", "property": "magnetic ground state among collinear orders", "method": {"name": "r²SCAN", "program": "dft", "known_error": "On compounds of Ce, Yb and the actinides in our tests, it told rightly whether a magnet has a net moment or is an antiferromagnet in 29 of 41, and gave moments to 30 of 43 that have no magnetic order. Its competing phases and elements may have used any of our builds. Put on one zero, their energies agreed within 0.13 meV per atom in nine of ten, but about one magnetic run in fifty ended in another state."}, "notes": ["The moments are spins alone, and a site's is that within a sphere whose radius is about 0.4 of its atom's shortest bond.", "The polarisation is averaged over about 0.1 eV.", "r²SCAN leaves the 4f electron of trivalent Ce at the Fermi level, which can make an insulator a metal. A partly filled 4f shell has several states in r²SCAN, and a calculation can end in one that is up to 0.1 eV per atom above the lowest.", "r²SCAN can give a metal moments that are too large, or that the real one lacks, and can choose the wrong order.", "The moment on Ce is the spin alone, without the orbital moment, which opposes the spin and is usually larger."], "caution": "Some of these results are doubtful; see the notes after them.", "structure": {"cell": {"a": 5.105, "c": 3.392}, "sites": [["Ce", "1a", 0, 0, 0], ["Cd", "2d", "1/3", "2/3", 0.5]], "relaxed_in": "r²SCAN", "starting_structure": "a calculated one from the Materials Project"}, "values": {"magnetic_order": "ferromagnetic", "kind_of_order_is_decided_in_this_method": false, "net_moment_μB_per_formula_unit": 1.45, "magnetisation_T": 0.22, "site_moments_μB": {"Ce": 1.23}, "spin_polarisation_at_fermi_level_percent": 32, "list_of_orders_from_another_structure_or_filling": [{"order": "parallel spins", "energy_meV_per_magnetic_atom": 0}, {"order": "spins opposed in none of the Ce–Ce pairs at 3.20 Å and 2/3 at 5.17 Å", "energy_meV_per_magnetic_atom": 0.1}, {"order": "spins opposed in half of the Ce–Ce pairs at 3.20 Å and 2/3 at 5.17 Å", "energy_meV_per_magnetic_atom": 5.7}, {"order": "spins opposed in half of the Ce–Ce pairs at 3.20 Å and none at 5.17 Å", "energy_meV_per_magnetic_atom": 75}, {"order": "spins opposed in all of the Ce–Ce pairs at 3.20 Å and 2/3 at 5.17 Å (0.9 μB on Ce)", "energy_meV_per_magnetic_atom": 76}]}, "ground_state": {"method": "r²SCAN", "program": "dft", "energy_above_hull_meV_per_atom": 0}, "notes_on_the_results": {"notes": ["By their coarse meshes of k-points, the list's energies can be several meV off.", "The runs in the list of orders had another structure, spin state or filling of the orbitals than the ground state, so their energies don't measure the coupling of its spins.", "Learned potentials relaxed some other structures of this formula and put them higher, and DFT didn't calculate them, so one may still be lower.", "The magnetic order is undecided, since no other order was obtained on this structure. The values are for the one that reached it.", "This is the lowest state found from seven collinear starts. The list's distances and energies, per Ce, are from rougher runs with fewer k-points, on the structure to which parallel spins first relaxed. The list leaves out the state without moments, which lies at +257.", "Parallel spins gain 78 meV per Ce by a distortion that changes the crystal's symmetry, to which an opposed start led. Much of that gain may come from another filling of the f orbitals, and not from the atoms' moves. No other order was obtained there, so none is compared with it."]}}